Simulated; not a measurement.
{"property": "adsorption energy", "adsorbate": "HCl", "adsorbate_name": "hydrogen chloride", "adsorbate_formula": "HCl", "surface": "bare wurtzite ZnO(10-10)", "series": ["Adsorption of the hydrides of Si, P, S and Cl on bare wurtzite ZnO(10-10), changing the element", "Adsorption of the hydrogen halides on bare wurtzite ZnO(10-10), changing the halogen", "Adsorption of chlorinating gases on bare wurtzite ZnO(10-10), changing the gas", "Adsorption of HCl on the bare nonpolar faces of hexagonal semiconductors, changing the compound", "Adsorption of HCl on bare oxides, changing the oxide", "Adsorption of HCl on wurtzite ZnO(10-10), changing how the surface is ended"], "definition": "The energy of the slab with one adsorbate, less those of the relaxed clean slab and the free adsorbate, so that a negative one means binding. It has no zero-point, thermal or spin–orbit term.", "method": "Plane-wave PAW DFT, with a dipole correction and Gaussian smearing of 0.01 eV, extrapolated to none. r²SCAN+rVV10 relaxed the slabs at a cutoff of 570 eV with the Γ point. rev-vdW-DF2, RPBE-D3, HSE06-D3 and ωB97M-V are self-consistent single points on those structures, at 510 eV (570 for ωB97M-V). D3 is the dftd3 library's, with zero damping for RPBE and Becke–Johnson damping for HSE06. The free adsorbate is in a box, at Γ. The DFT code's cutoffs are the middle of a smooth edge, and its single points have its search for lower electronic states. The slab's runs have no spin, and that with the adsorbate was tested for a magnetic state.", "slab": "The slab was cut from the bulk crystal, with 4 bilayers, of which the lowest 2 are held. Its back is bare and relaxed. Its cell has 64 Zn and 64 O, and one adsorbate on one side, which is 0.75 per nm².", "search": "The learned potential PET-MAD with D3 proposed poses from 80 starts and 24 further moves, and a second search proposed other sites for a product. DFT took a few steps in 14 trials, and went on to relax 10. The search was for the whole molecule, and didn't look for its reactions, whose products may lie much lower. Starts were put in contact, so a barrier may lie between the gas and a structure here.", "known_errors": "Against 25 measured energies of small molecules on bare MgO, TiO₂ and ZnO, r²SCAN+rVV10 passed our check. It missed them by 0.12 eV on average (20% of their mean), always binding too strongly, and changes between like cases by 0.08 eV (23%). The other methods' errors in the energies were 9% in rev-vdW-DF2, 17% in RPBE-D3, 24% in HSE06-D3 and 19% in ωB97M-V. None of those adsorbates split or took the slab's atoms, so this case counts as unchecked. In 76 adsorptions of molecules on silicon and, less often, its oxide and nitride, mostly weak ones, the mean differences from our values corrected to CCSD(T) were 8% (0.05 eV) for r²SCAN+rVV10, 10% for rev-vdW-DF2, 12% for ωB97M-V, 15% for RPBE-D3 and 17% for HSE06-D3. In 70 random cases, two searches that were at least as thorough as this one differed by over 0.05 eV in five (by up to 1.2 eV, or about 50%), and in a sixth only one of them found a minimum with the molecule whole. So a lower structure is missed in a few per cent or more. In 25 cases, 1.3 to 2 times the area moved the energy by 0.02 eV on average (1%), and 0.19 at most. In 27 cases on nine crystalline faces, a slab half as thick again moved it by 0.01 eV on average (1%) and 0.08 at most, but on rutile TiO₂(110) the thickness moved it by up to 0.3 eV (12%).", "outcome": "No start stayed whole when DFT relaxed it, even one that began with no bond to the surface, so there is no value for the whole adsorbate. The rest is for the lowest product of those starts or of the same at other sites, which needn't be the lowest that there is.", "energy_of_that_product_eV": {"r²SCAN+rVV10": -2.22, "rev-vdW-DF2": -1.99, "RPBE-D3": -2.07, "HSE06-D3": -2.24, "ωB97M-V": -2.27}, "agreement": "The 5 functionals agree on the sign. They span 0.28 eV, or 13% of r²SCAN+rVV10's value.", "in_r²SCAN+rVV10": {"geometry": {"about": "A bond here is a distance within 0.4 Å of the sum of two covalent radii, or 0.3 Å with H.", "binding": "It is split into Cl (bonded to the surface's Zn) and H (bonded to the surface's O). Within the adsorbate 1 Cl–H bond opened.", "bonds_to_the_surface": {"adsorbate H to surface O (which had bonds to 3 Zn)": {"ang": [0.97], "bond_index_ICOBI": [0.8]}, "adsorbate Cl to surface Zn (which had bonds to 3 O)": {"ang": [2.29, 2.46], "bond_index_ICOBI": [0.3, 0.21]}}, "height_of_its_lowest_Cl_over_the_outermost_O_ang": 1.86, "largest_move_in_the_slab_but_for_H_ang": {"Zn": 0.51}, "shortest_distance_to_its_periodic_images_ang": 8.1}, "rVV10's_term_within_the_whole_eV": -0.14, "bader_charges_e": {"net_on_the_adsorbate's_atoms": -0.04, "at_its_closest_bonds_before_and_after": {"adsorbate H": [0.29, 0.59], "surface O (which had bonds to 3 Zn)": [-1.25, -1.25], "adsorbate Cl": [-0.29, -0.63], "surface Zn (which had bonds to 3 O)": [1.25, 1.28]}}, "dipole_of_the_free_adsorbate_debye": 1.12, "shift_of_the_vacuum_level_on_adsorption_eV": 0.11, "other_relaxed_structures": [{"binding": "It is split into Cl (bonded to the surface's Zn) and H (bonded to the surface's O). Within the adsorbate 1 Cl–H bond opened.", "energy_from_the_same_zero_eV": -2.08}], "structure": {"about": "In Å, from the slab's nearest atom, with z along the outward normal.", "cell_ang": [[12.903, 0.0, 0.0], [0.0, 10.392, 0.0], [0.0, 0.0, 26.0]], "adsorbate": ["Cl 1.48 -2.23 1.88", "H 0.08 0.24 0.93"], "nearest_atoms_of_the_slab": ["O 0.00 0.00 0.00", "Zn 0.11 -2.07 0.04", "Zn 3.08 -1.84 0.05", "Zn 1.70 0.62 -0.93", "Zn -1.68 0.68 -0.87", "O 1.63 -2.55 -1.08", "O 3.21 0.05 0.03", "O 1.58 2.59 -0.95", "O -3.21 0.07 0.06", "O -1.59 2.64 -0.92", "Zn 1.66 -4.48 -0.84", "Zn 0.02 3.52 -0.37", "O -1.55 -2.50 -0.84", "O 0.01 -5.07 -0.03"]}}, "orbital_levels_from_the_vacuum_eV": {"about": "A thin slab's edges differ from a thick crystal's, and may be those of either face. An empty level within 1.2 eV of the vacuum is left out.", "r²SCAN+rVV10": {"clean_slab_over_the_whole_zone": {"highest_filled": -5.9, "lowest_empty": -4.64}, "free_adsorbate": {"highest_filled": -8.34}, "with_the_adsorbate_on_the_mesh": {"highest_filled": -6.03, "lowest_empty": -4.74, "shares_of_those_on_the_adsorbate": [0.0, 0.01]}}, "HSE06": {"clean_slab_over_the_whole_zone": {"highest_filled": -6.7, "lowest_empty": -4.16}, "free_adsorbate": {"highest_filled": -9.09}, "with_the_adsorbate_on_the_mesh": {"highest_filled": -6.86, "lowest_empty": -4.29, "shares_of_those_on_the_adsorbate": [0.0, 0.01]}}}, "runs_below": "They are those on the slab with its adsorbate, and any that ran out of memory. The references' had like inputs, and are left out with their warnings. The first steps were stopped after six on purpose, which the DFT code can call a failure.", "run_times": ["search for poses with the learned potential PET-MAD-S 1.6.0 and D3 (130 atoms): 507 s on 16 vCPUs (AMD EPYC).", "r²SCAN+rVV10 first steps from several poses in the DFT code, 4 runs (130 atoms): 123 to 506 s each on 8 vCPUs (AMD EPYC, Intel Xeon).", "r²SCAN+rVV10 relaxation, 10 runs (130 atoms): 121 to 503 s each on 8 vCPUs (AMD EPYC).", "relaxations with a learned potential, and not DFT (130 atoms): 21 s on one shared H100.", "r²SCAN+rVV10 single point, 2 runs (130 atoms): 235 to 364 s each on 8 vCPUs (Intel Xeon).", "rev-vdW-DF2 and RPBE single points (130 atoms): 58 s on 8 vCPUs (AMD EPYC).", "HSE06 single point (130 atoms): 13 s on one H200.", "ωB97M-V single point (130 atoms): 18 s on one H200."]}